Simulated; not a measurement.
{"formula": "BaY2NiO5", "space_group": "Immm", "property": "electronic permittivity and Born charges", "method": {"name": "HSE06 perturbation theory, with the ions held, on the structure from r²SCAN+U (U = 2.4 eV on Ni), in its magnetic order and averaged over that order's domains", "program": "dft", "known_error": "In our tests of HSE06 on 15 magnetic insulators, beside four in which it gave no value or didn't finish, the electronic permittivity was typically 6% from the measured one, and no crystal's mean error was much over 10%, except in two compounds of Eu, whose values were 20 and 51% too high."}, "notes": ["The indices and the reflectance, at normal incidence, hold well below the gap and above the vibrations, and the polarisability is by Clausius and Mossotti's relation. A single permittivity is a mean over directions, and the single index and the reflectance follow from the mean electronic permittivity. The principal indices are listed lowest first, and the birefringence is their spread.", "Tensors have x along a and y in the plane of a and b, and a Born tensor is that of the atom at its site's listed position, with a row for each direction of the field. An element's sites are numbered in the structure's order.", "The structure's stability wasn't tested in HSE06.", "The remaining notes are on the crystal's structure and ground state.", "A real form can lie above another if it is made at high pressure or temperature. DFT can also misrank two forms, as r²SCAN puts rutile above anatase, and hcp Co above bcc.", "In our tests on oxides of divalent Mn or Ni, the gap in r²SCAN with a U was mostly too narrow, by up to 1.8 eV.", "r²SCAN+U can choose the wrong magnetic order, or give one to a crystal that really has none."], "caution": "The crystal's structure or ground state is in some doubt; see the notes after the results.", "structure": {"cell": {"a": 3.772, "b": 5.761, "c": 11.346}, "sites": [["Ba", "2a", 0, 0, 0], ["Y", "4j", 0.5, 0, 0.297], ["Ni", "2c", 0.5, 0.5, 0], ["O", "2d", 0.5, 0, 0.5], ["O", "8l", 0, 0.2404, 0.3508]], "relaxed_in": "r²SCAN+U (U = 2.4 eV on Ni)", "starting_structure": "a measured one from the Crystallography Open Database"}, "values": {"electronic_permittivity": 4.1, "refractive_index": 2.03, "principal_refractive_indices": [2.011, 2.018, 2.047], "birefringence": 0.036, "reflectance_below_the_gap": 0.115, "electronic_polarisability_Å3_per_formula_unit": 15.0, "electronic_permittivity_tensor": [[4.07, 0, 0], [0, 4.04, 0], [0, 0, 4.19]], "born_charges_e": [{"site": "Ba", "mean": 2.84, "tensor": [[2.79, 0, 0], [0, 3.2, 0], [0, 0, 2.52]]}, {"site": "Y", "mean": 3.66, "tensor": [[3.57, 0, 0], [0, 3.53, 0], [0, 0, 3.89]]}, {"site": "Ni", "mean": 1.86, "tensor": [[1.81, 0, 0], [0, 1.6, 0], [0, 0, 2.17]]}, {"site": "O1", "mean": -2.28, "tensor": [[-2.49, 0, 0], [0, -1.73, 0], [0, 0, -2.63]]}, {"site": "O2", "mean": -2.44, "tensor": [[-2.31, 0, 0], [0, -2.54, 0.41], [0, 0.45, -2.46]]}]}, "ground_state": {"method": "r²SCAN+U", "program": "dft", "energy_above_hull_meV_per_atom": 9, "magnetic_order": "antiferromagnetic"}, "notes_on_the_results": {"notes": ["The remaining notes are on the crystal's structure and ground state.", "The crystal lies 9 meV per atom above another structure of this formula, one built by analogy with a form of BaY₂CoO₅, in space group Pnma."]}, "run_times": {"this_property": ["HSE06 single point (18 atoms, 3×3×3 k-mesh, spin-polarised): 26 s on 16 vCPUs (AMD EPYC).", "HSE06 DFPT permittivity and Born charges with their ground state (18 atoms, 3×3×3 k-mesh, spin-polarised): 10 min on 32 vCPUs (AMD EPYC).", "Together these used 5.6 vCPU-hours."]}}